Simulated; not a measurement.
{"formula": "Al5O7(OH)", "space_group": "P6_3mc", "property": "relaxed structure and formation energy", "method": {"name": "r²SCAN", "program": "dft", "known_error": "On oxides and halides in our tests, it missed measured formation enthalpies by 0.07 eV per atom and volumes by 1% on average. Its competing phases and elements may have used any of our builds. Put on one zero, their energies agreed within 0.13 meV per atom in nine of ten, but about one magnetic run in fifty ended in another state."}, "notes": ["A learned potential took the relaxation's first steps, and DFT finished it. No distortion of lower symmetry was looked for, except any that an order of spins or orbitals brings, so the crystal may be unstable against one.", "The hull is built from a list of measured and predicted phases of these elements, in the same method. Most of those were relaxed by a learned potential and then loosely by DFT, which in a few left the potential's cell as it was.", "A label such as Al1 counts that element's sites, in the structure's order.", "The formation energy is relative to fcc Al, O₂ molecules and H₂ molecules.", "The relaxed crystal is itself among the listed phases, one from the Materials Project.", "The gap in r²SCAN is typically 20 to 30% too narrow, by our tests."], "caution": "Some of these results are doubtful; see the notes after them.", "structure": {"cell": {"a": 5.577, "c": 8.763}, "sites": [["Al", "2b", "1/3", "2/3", 0], ["Al", "2b", "1/3", "2/3", 0.3893], ["Al", "6c", 0.1657, 0.8343, 0.6823], ["O", "2a", 0, 0, 0.0632], ["O", "2b", "1/3", "2/3", 0.7932], ["O", "6c", 0.1659, 0.8341, 0.2852], ["O", "6c", 0.4856, 0.5144, 0.5469], ["H", "2a", 0, 0, 0.4516]], "relaxed_in": "r²SCAN", "before_relaxation": {"source": "a calculated one from the Materials Project", "space_group": "P6_3mc", "cell": {"a": 5.571, "c": 8.75}, "sites": [["Al", "2b", "1/3", "2/3", 0], ["Al", "2b", "1/3", "2/3", 0.3897], ["Al", "6c", 0.1657, 0.8343, 0.6823], ["O", "2a", 0, 0, 0.0631], ["O", "2b", "1/3", "2/3", 0.7932], ["O", "6c", 0.166, 0.834, 0.2855], ["O", "6c", 0.4856, 0.5144, 0.547], ["H", "2a", 0, 0, 0.451]]}}, "values": {"formation_energy_eV_per_atom": -3.07, "energy_above_hull_meV_per_atom": 6, "cohesive_energy_eV_per_atom": 6.14, "band_gap_eV": 5.93, "gap_is_direct": true, "least_direct_gap_eV": 5.93, "density_g_per_cm3": 3.71, "volume_Å3_per_atom": 8.43, "magnetic_order": "none", "dimensions_of_bonding": 3, "is_polar": true, "nearest_neighbours_Å": {"O–H": 0.98, "Al–O": 1.8}, "neighbours": {"Al1": "4 O (3 at 1.80 and 1 at 1.81 Å) [AlO₄ tetrahedron, angles 103 to 115°]", "Al2": "6 O (3 at 1.86 and 3 at 2.02 Å) [AlO₆ octahedron, angles 78 to 98°]", "Al3": "6 O at 1.84 to 1.95 Å [AlO₆ octahedron, angles 81 to 98°]", "O1": "1 H at 0.98 Å and 3 Al at 1.91 Å", "O2": "4 Al (1 at 1.81 and 3 at 1.89 Å)", "O3": "3 Al (2 at 1.84 and 1 at 1.86 Å)", "O4": "4 Al (1 at 1.80, 2 at 1.95 and 1 at 2.02 Å)", "H": "1 O at 0.98 Å, facing 3 O at 2.17 Å (O–H···O 132°)"}, "shortest_distances_of_other_pairs_Å": {"Al–Al": 2.77}, "lowest_mixture_of_other_formulas": [{"formula": "Al2O3", "space_group": "R-3c", "share_of_atoms": 0.714, "formation_energy_eV_per_atom": -3.308, "structure_is_from": "the Materials Project"}, {"formula": "AlO(OH)", "space_group": "Pnma", "share_of_atoms": 0.286, "formation_energy_eV_per_atom": -2.498, "structure_is_from": "the Materials Project"}], "energy_above_that_mixture_meV_per_atom": 6}, "measured": ["Measured: density 3720 kg/m³ (tohdite, 298 K).", "Measured: density 3720 kg/m³, or 3.72 g/cm³ (tohdite, 298 K)."], "notes_on_the_results": {"notes": ["Through its 4 O, Al1 shares corners with 12 Al (Al–O–Al 118 to 124°). Through its 6 O, Al2 shares edges with 3 Al, and corners with 9 Al (Al–O–Al 124 to 128°). Through its 6 O, Al3 shares edges with 5 Al, and corners with 5 Al (Al–O–Al 118 to 128°).", "Learned potentials relaxed some other structures of this formula and put them higher, and DFT didn't calculate them, so one may still be lower.", "No moments survive from a start with parallel spins.", "The band gap is direct, at Γ."]}, "run_times": {"relaxation_and_ground_state": ["The learned potential PET-MAD, first guess at the structure, which DFT may not use (28 atoms): 17 s on 4 vCPUs (Intel Xeon).", "r²SCAN single point, 2 runs (28 atoms): 12 s (245 k-points) and 17 s (48 k-points, spin-polarised) on 4 vCPUs.", "r²SCAN relaxation (28 atoms, 48 k-points, 5 steps): 16 s on 4 vCPUs (Intel Xeon 6975P-C).", "r²SCAN single point with band energies, 2 runs (28 atoms, 48 k-points): 5 s (bands at 3 k-points) and 29 s (bands at 48 k-points) on 4 vCPUs.", "Together these used 6.4 vCPU-minutes."]}}